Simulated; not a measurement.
{"formula": "Hf2Pd3Au", "space_group": "P4mm", "property": "Bader charges", "method": {"name": "r²SCAN, with Bader's analysis of the density", "program": "our DFT code", "known_error": "In our tests on over 100 crystals, our DFT code's and VASP's mean charges of an element differed by 0.01 e in the median, and by about 0.3 e at most, in perchlorates, where our DFT code's match a calculation with all the electrons."}, "notes": ["Sites are numbered by element in the order of the structure's list, and are given only where an element's atoms differ by 0.05 e or more.", "A Bader charge is not an oxidation state: in a salt it's usually smaller, and in an alloy it also counts how the atoms share the space.", "Our own script averages the atoms' charges, and gives any maximum of the density on a bond between two like atoms of a non-metal or metalloid to those atoms.", "Electrons between the atoms, as in an electride, count as an atom's unless the density has a maximum there.", "The values leave out spin–orbit coupling."], "values": {"mean_charges_e": {"Hf": 1.82, "Pd": -0.88, "Au": -0.99}, "charges_of_unlike_sites_e": {"Pd1": -0.92, "Pd2": -0.81, "Pd3": -0.91}, "mean_basin_volumes_Å3": {"Hf": 12.8, "Pd": 18.8, "Au": 20.9}}, "structure": {"cell": {"a": 3.45, "c": 8.66}, "sites": [["Hf", "1a", 0, 0, 0], ["Hf", "1b", 0.5, 0.5, 0.488], ["Pd", "1a", 0, 0, 0.3294], ["Pd", "1a", 0, 0, 0.6527], ["Pd", "1b", 0.5, 0.5, 0.1533], ["Au", "1b", 0.5, 0.5, 0.8269]], "relaxed_in": "r²SCAN", "starting_structure": "a calculated one from the Open Quantum Materials Database"}, "ground_state": {"method": "r²SCAN", "program": "our DFT code", "energy_above_hull_meV_per_atom": 0, "magnetic_order": "none"}, "run_times": {"this_property": ["Our DFT code, r²SCAN single point with Bader charges (6 atoms, 784 k-points): 28 s on 4 vCPUs (AMD EPYC)."]}}